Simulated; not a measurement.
{"formula": "BaMgAg2In2", "space_group": "P-3m1", "property": "Bader charges", "method": {"name": "r²SCAN, with Bader's analysis of the density", "program": "our DFT code", "known_error": "In our tests on over 100 crystals, our DFT code's and VASP's mean charges of an element differed by 0.01 e in the median, and by about 0.3 e at most, in perchlorates, where our DFT code's match a calculation with all the electrons."}, "notes": ["A Bader charge is not an oxidation state: in a salt it's usually smaller, and in an alloy it also counts how the atoms share the space.", "Our own script averages the atoms' charges, and gives any maximum of the density on a bond between two like atoms of a non-metal or metalloid to those atoms.", "Electrons between the atoms, as in an electride, count as an atom's unless the density has a maximum there."], "structure": {"cell": {"a": 4.759, "c": 8.145}, "sites": [["Ba", "1a", 0, 0, 0], ["Mg", "1b", 0, 0, 0.5], ["Ag", "2d", "1/3", "2/3", 0.3434], ["In", "2d", "1/3", "2/3", 0.7029]], "relaxed_in": "r²SCAN", "starting_structure": "a calculated one from the Alexandria database"}, "values": {"mean_charges_e": {"Ba": 1.27, "Mg": 1.53, "Ag": -0.99, "In": -0.41}, "mean_basin_volumes_Å3": {"Ba": 31.2, "Mg": 7.4, "Ag": 29.4, "In": 31.2}}, "ground_state": {"method": "r²SCAN", "program": "our DFT code", "energy_above_hull_meV_per_atom": 64, "magnetic_order": "none"}, "run_times": {"this_property": ["Our DFT code, r²SCAN single point with Bader charges (6 atoms, 648 k-points): 18 s on 4 vCPUs (AMD EPYC)."]}}